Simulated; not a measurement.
{"fragment": "SiH2Cl", "formula": "SiH2Cl", "covered_by": "iPr-dad*, 1 in the cell, or 0.7 a nm²", "abbreviations": {"iPr-dad": "1,4-diisopropyl-1,4-diazabutadiene, C8H16N2"}, "face": "CoSi₂(111)", "about": "Part of a network of reactions for the thermal atomic layer deposition of CoSi2 on itself. The slab was cut from the crystal at rev-vdW-DF2's lattice (a = 5.349 Å), and is 10.7 Å thick, with its lowest 50% of atoms held and Si outermost. In rev-vdW-DF2 it had the lowest surface energy of 18 endings of 9 low-index faces that aren't polar, each in its smallest cell, at chemical potentials midway between those of the film's equilibria with its two neighbouring solids. In rev-vdW-DF2's tests of this slab with Cl, CO and an adatom, a finer k-mesh than the energies' moved an energy of adsorption by up to 0.02 eV (1.6%), a wider cell (where the site was the same) by 0.01 eV (1.2%), and more held layers by 0.09 eV (7.5%), where the percentages are of those energies' mean size.", "method": "Plane-wave PAW DFT in our DFT code. rev-vdW-DF2 made the structures and vibrations, from starts that learned potentials proposed, and r²SCAN+rVV10, optB88-vdW and RPBE are single points on those structures. optB88-vdW is close kin to rev-vdW-DF2, so their agreement shows little. RPBE has no dispersion, so it binds large fragments too weakly, to the slab and to each other. A star marks what is adsorbed. Energies are electronic, with no zero-point energy unless they say so. PET-MAD ran with D3 dispersion. The slab is Co48Si96, with its lowest 72 atoms held, in a cell of 1.49 nm² by 27.5 Å, with a dipole correction. Its k-mesh is 2×2 shifted for structures and 3×3 shifted for energies, which are extrapolated from a Gaussian smearing of 0.2 eV. Each energy had a search for lower electronic states. rev-vdW-DF2's also tested for a magnet, and the other methods have spin only where it found one. In a bond or a structure the slab's atoms are marked (s) and the layer's (l), and z is from the slab's highest atom under the layer alone. Atoms count as bonded within 1.22 times the sum of their covalent radii plus 0.1 Å, and hollows of different stacking aren't told apart. Wavenumbers are with the slab held still, so by the reduced mass the stretch of a bond to one of its atoms is too low, by up to about half where that atom is much the lighter. The layer is held still too, so the stretch of a heavy atom's bond to one of its light atoms can be several times too low. The layer's copies are spectators, and whatever the equation names is added to them. Every structure has that same count, which stay whole on the slab but are arranged anew, and its energy is taken against the layer alone, as its own search arranged it, which needn't be the lowest way. What is added can squeeze the spectators into the rest of a small cell, which can cost more than on a wide face at this coverage. Only a metal atom that is added, bare or in a complex, may bond to spectators, and not if one of its ligands is their like. Any other bond to one counts as another species, and so as another step. Whether such a layer would form, or last at a process's temperature, isn't tested here.", "the_layer_alone_in_rev-vdW-DF2": {"copies_by_their_bonds": {"N to 1 Co and 1 Si (×2)": 1}}, "known_errors": ["Against 9 binding energies of H, O and small molecules on Ru, Rh and Ir, derived from measurements, the mean absolute error was 0.33 eV (29% of the mean size) in rev-vdW-DF2, 0.49 (43%) in r²SCAN+rVV10, 0.33 (29%) in optB88-vdW and 0.29 (25%) in RPBE. In rev-vdW-DF2, all of them were too strong. RPBE's error is mostly that of NH₃ and two alkanes, which it binds too weakly or not at all. In rev-vdW-DF2, 7 differences between them of over 0.2 eV (0.61 on average) were 25% off, and 100% had the right sign. So rev-vdW-DF2 missed our pass mark (0.2 eV and 25%, with differences under 50% off and 85% right in sign). Trends between faces are barely tested. No measured case had a halogen, a precursor or a large ligand, or was on Mo or a compound.", "That check is of clean faces. Among spectators only two values were checked, water's binding among O on Ru and CO's barrier to burning among O on Rh (with 0.44 of a layer, against the measured 0.5), and the mean absolute error was 0.18 eV (20% of the mean size) in rev-vdW-DF2, 0.33 (37%) in r²SCAN+rVV10, 0.18 (21%) in optB88-vdW and 0.27 (30%) in RPBE. These are too few for a pass.", "A lower arrangement may exist. A fragment that is no step's reactant has seldom had such a start.", "Of 161 random states and tops on covered faces, a search twice as long from another seed found one lower by over 0.1 eV for 29 (18%), by 1.12 eV at most, and only a higher one for 25. It found one for 1 of the 2 that had none.", "In 14 random cases with no spin in the narrower cells, VASP's r²SCAN+rVV10 gave the saddles' heights over their two ends within 0.008 eV of this program's on average (1.0% of their mean size), and 0.04 eV at worst."], "search": "The learned potential PET-MAD relaxed 68 starts, and then 32 changes to the lowest. Some were set aside, as it broke up (1 start). Another learned potential relaxed the lowest again. DFT relaxed 4 of the proposed structures.", "reaction": "SiH4(g) + HCl(g) → SiH2Cl* + 1.5 H2(g)", "its_energy_eV": {"covered": {"rev-vdW-DF2": -1.91, "r²SCAN+rVV10": -2.08, "optB88-vdW": -1.9, "RPBE": -1.17, "range": "0.91 eV, 52% of their mean size (0.18 eV without RPBE)", "signs": "agree"}, "clean": {"rev-vdW-DF2": -1.74, "r²SCAN+rVV10": -1.89, "optB88-vdW": -1.72, "RPBE": -1.1}}, "rise_from_the_clean_face_eV": {"rev-vdW-DF2": -0.16, "r²SCAN+rVV10": -0.19, "optB88-vdW": -0.18, "RPBE": -0.08, "range": "0.11 eV, 72% of their mean size (0.03 eV without RPBE)", "signs": "agree"}, "in_rev-vdW-DF2": {"bonded": "Si to 1 Co and 2 Si", "bonded_on_the_clean_face": "Si to 1 Co and 1 Si", "bonds_to_the_slab_Å": {"Si1–Co(s)": [2.32], "Si1–Si(s)": [2.82, 2.9]}, "own_bonds_Å": {"Si1–H2": 1.5, "Si1–H3": 1.5, "Si1–Cl4": 2.15}, "bader_charge_e": -0.12, "bader_charges_e": {"Si1": 1.93, "H2": -0.65, "H3": -0.65, "Cl4": -0.76}, "work_function_eV": {"the_layer_alone": 4.18, "with_it": 4.48}, "wavenumbers_cm-1": "39 65 113 121 267 423 467 702 777 889 2069 2074", "to_the_nearest_spectators_Å": ["Cl4–H(l) 3.42"], "structure_Å": "Si1 0.00 0.00 1.77; H2 -0.59 1.21 2.43; H3 -0.73 -1.19 2.32; Cl4 1.87 -0.17 2.81; Co(s) 0.12 0.09 -0.55; Si(s) 1.22 -1.83 -0.12; Si(s) -2.14 0.09 -0.07; H(l) 1.13 -3.36 3.78"}, "notes": ["Some of the clean face's values are from a cell of another width."], "run_times": ["a search for a fragment's layers with the learned potential PET-MAD (274 atoms): 5,647 s on 16 vCPUs (AMD EPYC).", "anneals by molecular dynamics, and relaxations with a learned potential, and not DFT (170 atoms): 119 s on one shared H100.", "relaxations with a learned potential, and not DFT, 2 runs (170 to 174 atoms): 2 s each on one shared H100.", "rev-vdW-DF2 relaxation of a slab in our DFT code, 9 runs (170 to 174 atoms): 185 to 687 s each on 16 vCPUs (AMD EPYC, Intel Xeon).", "rev-vdW-DF2 single point on a slab in our DFT code, with a search for lower electronic states, 4 runs (170 to 174 atoms): 102 to 1,217 s each on 16 vCPUs (AMD EPYC, Intel Xeon).", "a search for a fragment's poses with the learned potential PET-MAD (148 atoms): 325 s on 16 vCPUs (AMD EPYC).", "a search for a fragment's poses among spectators with the learned potential PET-MAD (174 atoms): 487 s on 16 vCPUs (AMD EPYC).", "r²SCAN+rVV10 single point on a slab in our DFT code, with a search for lower electronic states, 2 runs (170 to 174 atoms): 326 to 453 s each on 16 vCPUs (AMD EPYC, Intel Xeon).", "optB88-vdW single point on a slab in our DFT code, with a search for lower electronic states, 2 runs (170 to 174 atoms): 130 to 160 s each on 16 vCPUs (AMD EPYC, Intel Xeon).", "RPBE single point on a slab in our DFT code, with a search for lower electronic states, 2 runs (170 to 174 atoms): 61 to 155 s each on 16 vCPUs (AMD EPYC, Intel Xeon).", "rev-vdW-DF2 force constants of an adsorbate by finite differences in our DFT code (174 atoms): 1,506 s on 16 vCPUs (Intel Xeon)."]}